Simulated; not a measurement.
{"material": "amorphous Zn₅₃Sn₃₀Si₁₇ oxide", "nominal_atomic_percent": {"O": 59.51, "Si": 6.88, "Sn": 12.15, "Zn": 21.46}, "how_its_cells_were_made": "The learned potential PET-MAD-S 1.6 cooled 6 melts of about 100 atoms (starting temperature 2900 to 3800 K) at 63 to 83 K/ps, with its pressure corrected to DFT's, to 45% of their starting temperature, and then to 300 K in a few ps. VASP, in r²SCAN+rVV10 without spin, then relaxed each glass's atoms and volume at 0 K. Springs kept the hot anions from pairing. So fast a quench leaves more disorder than a real glass has, and the composition may really crystallise or unmix.", "cell": "Number 1 of 6. One cell's values scatter about the glass's.", "atoms_in_the_cell": {"O": 59, "Si": 7, "Sn": 12, "Zn": 21}, "structure": {"method": "A learned potential's quench, last relaxed in r²SCAN+rVV10 by our DFT code.", "cubic_cell_side_angstrom": 10.591, "positions_angstrom": {"O": [[2.03, 8.0, 9.01], [4.47, 8.1, 0.34], [8.46, 1.1, 10.36], [9.58, 6.44, 8.15], [7.31, 4.89, 6.22], [0.58, 8.47, 3.6], [7.49, 9.3, 1.47], [10.27, 9.65, 8.63], [2.45, 2.08, 2.11], [7.29, 3.4, 0.59], [9.87, 7.73, 1.38], [3.61, 9.22, 5.84], [7.17, 9.87, 9.59], [8.06, 8.1, 3.73], [8.63, 5.28, 2.39], [8.47, 8.37, 6.51], [2.25, 2.92, 6.85], [6.78, 7.54, 8.11], [9.27, 3.26, 5.04], [5.96, 7.2, 5.75], [2.1, 5.06, 9.0], [1.81, 8.0, 1.39], [4.73, 4.22, 7.79], [7.94, 1.02, 2.11], [5.1, 4.48, 10.53], [1.12, 1.18, 4.32], [3.72, 1.6, 4.4], [1.1, 5.81, 2.78], [4.85, 1.31, 6.84], [3.03, 2.28, 9.73], [10.12, 2.77, 2.35], [2.87, 10.15, 3.13], [3.23, 7.15, 3.42], [0.17, 2.03, 9.92], [4.66, 10.08, 8.81], [5.81, 0.65, 0.91], [7.12, 4.66, 8.89], [4.22, 6.88, 8.05], [1.11, 4.02, 4.53], [3.83, 4.99, 5.28], [6.28, 9.73, 6.56], [5.52, 9.42, 3.77], [2.65, 10.44, 0.21], [9.15, 10.37, 4.38], [3.14, 5.69, 1.06], [0.22, 10.23, 1.58], [10.54, 0.96, 6.87], [0.61, 8.95, 6.16], [5.85, 2.17, 9.31], [5.33, 3.59, 2.82], [7.92, 1.4, 7.41], [6.11, 6.73, 2.33], [9.94, 4.47, 10.44], [6.59, 1.13, 4.48], [7.78, 7.16, 10.45], [10.35, 3.77, 7.36], [1.76, 6.24, 6.49], [9.86, 6.21, 4.98], [2.09, 10.42, 7.81]], "Si": [[0.39, 8.68, 1.98], [6.86, 8.23, 6.6], [0.58, 10.11, 7.28], [6.31, 3.62, 9.87], [2.34, 6.6, 2.13], [7.36, 0.12, 0.56], [2.5, 1.14, 3.39]], "Sn": [[0.56, 2.58, 5.8], [2.99, 4.8, 7.13], [5.95, 5.71, 7.42], [8.03, 7.14, 1.9], [9.22, 2.78, 0.61], [10.12, 4.58, 3.41], [6.27, 0.58, 8.13], [7.41, 10.09, 3.4], [4.91, 0.15, 5.2], [9.67, 8.35, 4.92], [3.49, 8.81, 7.81], [9.19, 5.14, 6.54]], "Zn": [[8.7, 8.25, 8.82], [10.14, 0.87, 3.03], [5.34, 5.14, 1.75], [5.27, 7.42, 3.91], [7.92, 1.98, 5.59], [3.42, 6.81, 9.98], [2.32, 8.8, 4.47], [9.43, 1.14, 8.63], [3.23, 1.64, 7.89], [1.65, 1.52, 0.48], [1.25, 9.58, 9.93], [0.9, 6.69, 8.16], [6.13, 8.23, 10.14], [0.62, 3.78, 9.12], [3.6, 9.32, 1.5], [8.62, 5.59, 9.77], [6.34, 2.22, 2.15], [4.33, 3.46, 4.37], [4.28, 0.87, 10.36], [2.1, 5.74, 4.63], [3.25, 4.05, 10.36]]}}, "density": {"method": "The volume that VASP's r²SCAN+rVV10 gave after the learned potential's quench.", "known_error": "It was 4% from the measured density (root mean square) in 45 oxide glasses and dense films.", "g_per_cm3": 5.51}, "thermal_conductivity": {"method": "Calculated by the harmonic theory of Allen and Feldman, in r²SCAN+rVV10 without spin, by our plane-wave PAW DFT code. That relaxed the cell's atoms again at its volume, to 0.003 eV/Å, and found its force constants by perturbation theory, at 500 eV and Γ. They were interpolated to 4×4×4 wavevectors, with the long-ranged forces of the Born charges. A mode's diffusivity sums its couplings to the others by the heat flux, and we gave that sum's delta function a Gaussian's standard deviation of 1.1 meV, which is four spacings of the lower half of the modes. The modes have Bose–Einstein statistics, and the structure is frozen at every temperature. Anharmonicity, the long free paths of sound waves, any electrons' heat and a film's interfaces are left out.", "known_error": "It usually reads low, and it failed its check on films. For about 55 bulk oxide glasses at room temperature, it gave a median 0.8 of the measured value, and 0.65 to 1.1 for eight in ten. About a quarter of those were measured as diffusivities, which we multiplied by our own heat capacities. For 19 oxide and nitride films the median was 0.8 too, but that range was 0.5 to 1.6, and it predicted the changes between one laboratory's films no better than assuming none. In–Zn and In–Ga–Zn oxides read 0.45 to 0.75, and no oxide of Hf or Zr could be checked. Other temperatures are nearly unchecked, and the cold values can be much lower still, as Si₃N₄'s was at 100 K.", "at_300_k_w_per_m_k": 0.707, "along_x_y_and_z_at_300_k_w_per_m_k": [0.756, 0.65, 0.715], "by_temperature_w_per_m_k": {"100 K": 0.419, "150 K": 0.539, "200 K": 0.617, "250 K": 0.67, "300 K": 0.707, "400 K": 0.753, "500 K": 0.778, "600 K": 0.794}}, "dielectric_response": {"method": "Perturbation theory in r²SCAN+rVV10 by our DFT code, on a shifted 2×2×2 mesh, with the ions' part from the harmonic modes at Γ. One soft mode can dominate that part in a cell.", "known_error": "These weren't themselves checked against measurements. In 356 oxide cells both constants were a median 2% above those of a method in VASP, whose static constant erred by about 25% against measured oxides. That one was 1.6 to 1.8 times too high for five of nine films with much La or Zr, and only 0.4 to 0.6 of the four highest measured constants, those of Nb₂O₅, SrTa₂O₆, LaLuO₃ and a bismuth borate.", "electronic_dielectric_constant": 3.8, "static_dielectric_constant": 15.4, "mean_born_charges_e": {"O": -1.97, "Si": 3.29, "Sn": 3.95, "Zn": 2.18}}, "run_times": ["r²SCAN+rVV10 relaxation, perturbation theory with a field and Allen–Feldman sums in our DFT code (99 atoms): 555 s on 16 vCPUs (AMD EPYC)."]}